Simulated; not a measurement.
{"formula": "CdV2(P2O7)2", "space_group": "P-1", "property": "magnetic ground state among collinear orders", "method": {"name": "r²SCAN+U (U = 1 eV on V)", "program": "dft", "known_error": "On oxides and halides with a U in our tests, it told rightly whether a magnet has a net moment or is an antiferromagnet in 158 of 184, missed measured ordered moments by 0.3 μB on average, and gave an order to 10 of 11 that really have none. Its competing phases and elements may have used one too. Put on one zero, their energies agreed within 0.13 meV per atom in nine of ten, but about one magnetic run in fifty ended in another state."}, "notes": ["The moments are spins alone, and a site's is that within a sphere whose radius is about 0.4 of its atom's shortest bond.", "A label such as V1 counts that element's sites, in the structure's order.", "In our tests on oxides, the gap in r²SCAN with a U missed measured ones by 0.5 eV on average, and was about as often too wide as too narrow."], "caution": "Some of these results are doubtful; see the notes after them.", "values": {"magnetic_order": "ferromagnetic", "kind_of_order_is_decided_in_this_method": false, "net_moment_μB_per_formula_unit": 4.0, "magnetisation_T": 0.19, "site_moments_μB": {"V1": 1.52, "V2": 1.53}, "list_of_orders": [{"order": "parallel spins", "energy_meV_per_magnetic_atom": 0}, {"order": "spins opposed in all of the V1–V1 pairs at 4.79 Å, all of the V1–V2 pairs at 5.29 Å, none at 5.35 Å and none of the V1–V1 pairs at 7.00 Å", "energy_meV_per_magnetic_atom": 0.2}, {"order": "spins opposed in none of the V1–V1 pairs at 4.79 Å, all of the V1–V2 pairs at 5.29 Å, none at 5.35 Å and all of the V1–V1 pairs at 7.00 Å", "energy_meV_per_magnetic_atom": 0.2}]}, "structure": {"cell": {"a": 4.794, "b": 7.005, "c": 7.794, "alpha": 89.22, "beta": 87.81, "gamma": 73.06}, "sites": [["Cd", "1a", 0, 0, 0], ["V", "1b", 0, 0, 0.5], ["V", "1e", 0.5, 0.5, 0], ["P", "2i", 0.0323, 0.3847, 0.248], ["P", "2i", 0.3864, 0.2088, 0.7211], ["O", "2i", 0.076, 0.2224, 0.3786], ["O", "2i", 0.105, 0.6681, 0.9149], ["O", "2i", 0.1805, 0.0764, 0.7321], ["O", "2i", 0.1991, 0.4284, 0.6691], ["O", "2i", 0.3093, 0.4405, 0.2082], ["O", "2i", 0.3876, 0.8437, 0.4215], ["O", "2i", 0.492, 0.7768, 0.1011]], "relaxed_in": "r²SCAN+U (U = 1 eV on V)", "starting_structure": "a measured one from the Crystallography Open Database"}, "ground_state": {"method": "r²SCAN+U", "program": "dft", "energy_above_hull_meV_per_atom": 0}, "notes_on_the_results": {"notes": ["By their coarse meshes of k-points, the list's energies can be several meV off.", "The lowest orders that were compared lie within 1 meV per magnetic atom of each other, so in this method the crystal would order only below about 10 K, if at all, unless other pairs of spins couple more strongly.", "The magnetic order is undecided, since the lowest states are too close to rank with confidence. One of them has opposed spins and no net moment, and the values are for another.", "This is the lowest state found from 14 collinear starts. The list's distances and energies, per V, are from rougher runs with fewer k-points, on the structure relaxed from parallel spins. With the full k-points, and relaxed only where that promised a gain, the best other state lies 0.2 meV per V higher. The gap depends on the order: in r²SCAN+U and on the same k-points, another state, with opposed spins and no net moment, has a gap that is 0.17 eV wider. The list leaves out further states, from +0.4 up.", "The electrons with a U may settle in several states, and this is the lowest that a search found in this cell."]}}